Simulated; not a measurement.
{"formula": "Pd7Se4", "space_group": "P2_12_12", "property": "surface energy and work function", "of": {"face": "(1 0 1)", "termination": "Se, with 2 Pd at 0.80 Å and Pd at 1.13 Å beneath it as cut"}, "method": {"name": "r²SCAN on a slab", "program": "dft"}, "notes": ["The cut isn't flat, but goes round some atoms.", "The cut breaks 15.3 Pd–Pd (2.79 to 2.97 Å) and 11.0 Pd–Se (2.44 to 2.62 Å) bonds per nm², for the two new faces together.", "The slab is bare and stoichiometric. A learned potential (PET-OMat) chose its cut and starting positions, from which r²SCAN relaxed it."], "caution": "Some of these results are doubtful; see the notes after them.", "structure": {"cell": {"a": 7.038, "b": 10.36, "c": 5.3}, "sites": [["Pd", "2a", 0, 0, 0.177], ["Pd", "4c", 0.0865, 0.2263, 0.4935], ["Pd", "4c", 0.1259, 0.6328, 0.8378], ["Pd", "4c", 0.1888, 0.4172, 0.1482], ["Se", "2a", 0, 0, 0.6717], ["Se", "2b", 0, 0.5, 0.4999], ["Se", "4c", 0.1746, 0.7803, 0.1843]], "relaxed_in": "r²SCAN", "starting_structure": "a calculated one from the Materials Project", "slab": {"atoms": 66, "thickness_A": 12.7, "surface_cell": {"a": 8.81, "b": 10.36, "gamma": 90.0}}}, "values": {"surface_energy_J_per_m2": null, "work_function_eV": null}, "ground_state": {"method": "r²SCAN", "program": "dft", "energy_above_hull_meV_per_atom": 0, "magnetic_order": "none"}, "notes_on_the_results": {"notes": ["More than 3.5 Å below the face, neighbouring atoms move 0.8 Å against each other as the slab relaxes, so it may no longer be a piece of this crystal. So its figures are unreliable, and none is given as a value."], "on_the_method": {"known_error": "None applies, since it gives no value."}}, "run_times": {"this_property": ["The learned potential PET-OMat, first guess at the structure, which DFT may not use (22 atoms): 9 s on 4 vCPUs (AMD EPYC).", "The learned potential PET-OMat, screening and relaxations of candidate slabs, 4 runs (at most 112 atoms): from 79 s (1 face) to 5.2 min (13 faces) on 16 vCPUs, summing to 13 min.", "r²SCAN relaxation in a fixed cell, 4 runs (cell with vacuum): from 2.8 min (44 atoms, 28 k-points, 7 steps) to 7.5 min (88 atoms, 24 k-points, 6 steps) on 16 vCPUs (AMD EPYC), summing to 23 min.", "r²SCAN single point, 8 runs: from 91 s (22 atoms, 660 k-points) to 11 min (88 atoms, 48 k-points, cell with vacuum) on 16 vCPUs (AMD EPYC), summing to 29 min.", "Together these used 17 vCPU-hours.", "These runs were for 4 cuts of its faces together."]}}